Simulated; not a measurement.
{"formula": "Sr2Cu2CoO7", "space_group": "P1", "property": "orbital make-up of the electronic states", "method": {"name": "r²SCAN+U (U = 2.3 eV on Co), with Löwdin's projections of the states", "program": "our DFT code", "known_error": "In our tests on eleven compounds of Cr to Ni, VASP's U, which acts on other orbitals than our DFT code's, gave the d states 1 to 9 points more of the valence edge, in one made the lowest empty state another band's, and moved the d states' centre up by up to 0.4 eV and the anion's p down by up to 0.6 in the five where those were compared, while another choice of orbitals often changes a share by 10 to 60% of itself."}, "notes": ["Our DFT code projects the states on free atoms' orbitals, made orthogonal by Löwdin's method, and our own script averages over energy, so counts and shares are approximate.", "A shell's centre is the mean energy of the middle 80% of its filled states, over all its element's atoms, and its marks are the means around their 10% and 90% points. Its count includes its share of the bonds, so a formally empty shell has one too.", "What a shell has below the lowest energy that is counted, as in the 2s bands of N, O and F, is left out, so its count can be short.", "Energies are from the Fermi level, and states are counted down to −12 eV. A shell may have gaps between its marks, so its centre is a mean and needn't be a level. Weight in a distant band can pull a mark far out, and the centre too.", "The U lowers the filled states of the shell that it acts on and raises the empty ones, so these figures depend on its size.", "Densities of states are of both spins, and are converged to about 5%, except beside narrow peaks and in dips. Those at the Fermi level are averaged over about 0.1 eV, so beside a steep edge they take in its tail.", "The rest of the states lies in shells that aren't named, such as most elements' outer s, or in no orbital, as between the atoms. Most metals' empty p shells aren't projected on, so their neighbours' counts and shares take in part of that weight.", "The empty d shell of Sr is projected on for the shares, and not for the counts.", "The d shell of Sr is wide enough to take in part of the neighbours' states, so its weight at the Fermi level can be too high.", "The remaining notes are on the crystal's structure and ground state.", "r²SCAN+U can choose the wrong magnetic order, or give one to a crystal that really has none."], "caution": "The crystal's structure or ground state is in some doubt; see the notes after the results.", "structure": {"cell": {"a": 5.114, "b": 5.137, "c": 11.685, "alpha": 81.98, "beta": 85.23, "gamma": 89}, "sites": [["Sr", "1a", 0, 0, 0], ["Sr", "1a", 0.0805, 0.1362, 0.566], ["Sr", "1a", 0.4994, 0.5046, 0.9999], ["Sr", "1a", 0.5799, 0.6407, 0.566], ["Cu", "1a", 0.1088, 0.7019, 0.3783], ["Cu", "1a", 0.469, 0.9393, 0.1877], ["Cu", "1a", 0.6091, 0.2033, 0.3786], ["Cu", "1a", 0.9686, 0.4378, 0.1873], ["Co", "1a", 0.4953, 0.1365, 0.783], ["Co", "1a", 0.9942, 0.5043, 0.783], ["O", "1a", 0.0143, 0.5315, 0.9289], ["O", "1a", 0.068, 0.6234, 0.6371], ["O", "1a", 0.1262, 0.1588, 0.783], ["O", "1a", 0.2158, 0.7054, 0.1595], ["O", "1a", 0.2248, 0.2031, 0.1499], ["O", "1a", 0.3537, 0.4386, 0.416], ["O", "1a", 0.3608, 0.9366, 0.4067], ["O", "1a", 0.5156, 0.0179, 0.9287], ["O", "1a", 0.5694, 0.1098, 0.6372], ["O", "1a", 0.6239, 0.477, 0.783], ["O", "1a", 0.7186, 0.2041, 0.157], ["O", "1a", 0.7227, 0.7012, 0.151], ["O", "1a", 0.8539, 0.9392, 0.4149], ["O", "1a", 0.86, 0.4362, 0.4088]], "relaxed_in": "r²SCAN+U (U = 2.3 eV on Co)", "starting_structure": "a calculated one from the Materials Project"}, "values": {"filled_shells": {"Cu 3d": {"electrons_per_atom": 9.0, "centre_eV": -3.06, "lower_mark_eV": -5.3, "upper_mark_eV": -1.0}, "Co 3d": {"electrons_per_atom": 6.9, "centre_eV": -4.8, "lower_mark_eV": -6.8, "upper_mark_eV": -1.5}, "O 2p": {"electrons_per_atom": 5.0, "centre_eV": -2.75, "lower_mark_eV": -5.5, "upper_mark_eV": -0.7}}, "states_at_the_fermi_level_per_eV_per_atom": 0.29, "mean_states_per_eV_per_atom_in_ranges_from_the_fermi_level": {"−1.5 to 0 eV": 0.85, "−0.3 to 0 eV": 0.25, "0 to 0.3 eV": 0.34, "0 to 1.5 eV": 0.26}, "shares_at_the_fermi_level_percent": {"O 2p": 73, "Cu 3d": 15, "Co 3d": 6, "Sr 4d": 2, "the rest": 4}, "states_at_the_fermi_level_per_eV_per_atom_of_its_element": {"Sr 4d": 0.03, "Cu 3d": 0.25, "Co 3d": 0.22, "O 2p": 0.36}}, "ground_state": {"method": "r²SCAN+U", "program": "our DFT code", "energy_above_hull_meV_per_atom": 218, "magnetic_order": "ferromagnetic", "kind_of_order_is_decided_in_this_method": false}, "notes_on_the_results": {"notes": ["Within 1.5 eV of the Fermi level the density of states, per eV and atom and averaged over about 0.1 eV, is highest (1.34) at −1.25 eV. Within 1.5 eV of the Fermi level it is lowest (0.13) at +0.90 eV.", "The remaining notes are on the crystal's structure and ground state.", "The crystal's relaxation began in space group Ima2 with 24 atoms in the primitive cell, and didn't keep that symmetry.", "The electrons with a U may settle in several states, and this is the lowest that a search found in this cell.", "The crystal comes out as a metal with its U, which suits insulators: a U favours moments, and an order of charges or orbitals that would open a gap can be missed."]}, "run_times": {"this_property": ["Our DFT code, r²SCAN+U single point with density of states, with its SCF unconverged, 2 runs (48 atoms, 84 k-points, 546-point k-mesh for the density of states, spin-polarised): 34 to 37 min each on 16 vCPUs (AMD EPYC).", "Our DFT code, r²SCAN+U single point with density of states, 2 runs (48 atoms, 84 k-points, 546-point k-mesh for the density of states, spin-polarised): 51 to 64 min each on 32 vCPUs.", "Together these used 80 vCPU-hours.", "Of these, the runs added for the analysis of the shells (methods run: r²SCAN+U) used 37 vCPU-hours.", "Of these, the runs added for the analysis of the Fermi level (methods run: r²SCAN+U) used 43 vCPU-hours.", "A calculation may also rest on runs that weren't added for it."]}}